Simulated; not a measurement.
{"film": "amorphous In–Ga–Zn oxide (In:Ga:Zn = 1:3:2)", "defect": "one H in an oxygen vacancy", "method": "Plane-wave PAW DFT in VASP 6.6.1, with the potentials In_d, Ga_d_GW, Zn, O and H, at 450 eV, in a periodic amorphous cell of about 72 metal atoms, made self-consistent at the one k-point (¼, ¼, ¼). Each run begins with a rough one in PBEsol, which in a charged cell gives a BRMIX warning, as it starts from neutral atoms. Every run is a single point at a structure that r²SCAN relaxed in our DFT code, in a cell that a learned potential had quenched. A defect's structure is a minimum from a search about one site. It needn't be the lowest there, nor its charge the stable one. The cell has one defect for about 100 O, and a uniform background cancels any charge. Its O are matched to the perfect film's by the least movement, which also names any vacant site, and a distance from the defect is from the nearest of that site and its H. r²SCAN and LAK are meta-GGAs, and HSE06 is a screened hybrid. A quadrupole coupling, as NMR sees it, is C_Q = eQV_zz/h, where V_zz is the largest principal value in size of the electric field gradient at the nucleus, with the atoms at rest and no spin. η is that tensor's asymmetry, from 0 to 1, and near 1 the sign of C_Q means little. Q is 2.85783 for ²H, −25.58 for ¹⁷O, 772 for ¹¹⁵In, 107 for ⁷¹Ga and 122 for ⁶⁷Zn, in mb (Pyykkö, Mol. Phys. 116, 1328, 2018), the last good to 8%. The cores are frozen, so their polarisation is left out. The atoms described are any H, any hydroxyl's O, the nearest metal to any H on metal and, where electrons are trapped, the nearby metal or pair of metals whose spheres gain most s electrons in r²SCAN. Beside an H, those must also match the metals that hold the electrons in our DFT code. If that leaves no O or no metal, the most changed one is added, which is that within 4 Å whose 1s level the defect moves most, up or down. In, Ga and Zn count as bonded to O within 2.65, 2.35 and 2.5 Å, and to H within 2.45, 2.2 and 2.25, and H to O within 1.3.", "film's_making": "The film is modelled by 8 cubic, periodic and stoichiometric cells of 168 atoms, with no surface and no hydrogen of their own. A learned potential cooled each from a melt, at 10 K/ps from 1,900 to 700 K, at no pressure. r²SCAN relaxed the cells to zero pressure, though a cube keeps a shear stress of about 1 GPa, and aged them: it put a vacancy (neutral, and +2) or a proton at each O, or a hydride beside each metal atom, relaxed, undid that and relaxed again, and kept any form that was over 0.04 eV lower with no O–O or metal–metal bond. A wider search can still find lower ones. A sputtered or ALD film isn't made so, and its structure may differ.", "known_errors": "Against PySCF's r²SCAN with all electrons in 11 small molecules, the gradients at In, Ga and Zn were on average 10 to 12% too small with the usual potentials, and 2 to 4% with semicore ones, which free the next s and p shells. With either they were about 4% too small at O, and 3% too large at H. In four cells of amorphous InGaZnO₄, semicore potentials raised In's by 10%, Ga's by 9% and Zn's by 4%. No value here is corrected for that. In five defects' cells with the usual potentials, a cutoff of 600 eV or four k-points moved an element's in r²SCAN by under 1% on average. No larger cell was tried, and no second code has repeated a film.", "lab_check": "Against seven measured couplings of Zn, Ga and O in crystalline oxides and hydroxides, r²SCAN's median miss was 20%, which misses our bar of 15%, LAK's 20% and HSE06's 18%. r²SCAN's were 20 to 26% too small at three Ga, 43% at the one Zn, and up to 17% too large at three O. With semicore potentials, which we tried afterwards, its median miss was 18%. We found none at In or H, or in a film.", "series": "Quadrupole couplings: single H atoms in oxygen vacancies in amorphous In–Ga–Zn oxide (In:Ga:Zn = 1:3:2)", "cell": {"name": "cell 4, site 145", "atoms_with_no_defect": "In12 Ga36 Zn24 O96", "side_Å": 12.92, "film's_density_g/cm³": 5.48}, "charge": "−1", "hydrogen_is": "H on metal", "metals_about_the_vacant_site_in_the_perfect_film": "In2Ga", "atoms_within_4_Å_of_the_defect_or_described_below,_by_their_numbers_in_this_cell,_xyz_in_Å": "the vacant site: 0.09 0.87 -0.92; H 167: 0.00 0.00 0.00; Ga 46: 0.97 1.47 0.48; In 4: 0.81 -0.59 -1.59; In 1: -0.33 2.57 -1.98; O 108: 2.50 0.76 -0.54; O 123: -1.07 -0.53 -2.56; O 158: 1.26 0.48 2.07; O 122: -0.41 2.74 0.79; O 113: -2.86 -0.28 0.18; Ga 24: -2.32 -1.16 -1.36; O 95: 1.89 0.26 -3.17; O 153: 1.58 -2.37 -0.92; O 77: -1.52 -2.56 -0.43; O 125: -2.53 2.36 -1.24; Ga 12: 0.39 -0.93 2.86; O 98: -1.43 -0.87 2.65; Ga 38: 2.84 1.60 -2.31; Zn 65: -2.25 -1.96 1.23; Ga 16: -2.21 2.74 0.52; O 148: -0.80 1.88 -4.01; O 116: 2.15 3.14 0.88; O 112: 2.19 3.32 -2.46; Ga 44: -1.39 0.12 -4.25; Zn 54: -0.06 -3.63 -1.01; O 111: 0.82 -2.68 2.57; Zn 66: 2.10 -3.10 1.01; Ga 25: 3.85 -0.16 0.48", "about_this_form": ["In r²SCAN this form's highest filled level lies over the conduction edge or within 0.3 eV of it, so in a larger cell the band may take its electrons.", "Its H is bonded as at charge +1, and metals nearby trap the two further electrons. Except in Ga-rich films with no In, such forms nearly always lie over their site's form at +1 in HSE06, even with the Fermi level at the conduction edge."], "nuclei": [{"nucleus": "²H of atom 167", "is": "an H on metal", "neighbours_(and_how_many_O_each_metal_has)": "Ga at 1.83 Å (4 O), In at 1.88 Å (4 O); nearest O at 2.47 and 2.67 Å", "C_Q_MHz": {"r²SCAN": 0.036, "LAK": 0.038, "HSE06": 0.038}, "η": {"r²SCAN": 0.87, "LAK": 0.86, "HSE06": 0.89}}, {"nucleus": "¹⁷O of atom 112", "is": "the most changed O within 4 Å", "neighbours_(and_how_many_O_each_metal_has)": "Ga at 1.85 Å (4 O), Ga at 1.93 Å (4 O), Zn at 1.97 Å (4 O)", "from_the_defect_Å": 3.58, "in_the_perfect_film": "Ga at 1.89 Å (4 O), Ga at 2.01 Å (4 O), Zn at 2.03 Å (4 O), In at 2.39 Å (6 O)", "moved_from_there_Å": 0.44, "in_the_perfect_film_in_r²SCAN": {"C_Q_MHz": -1.82, "η": 0.83}, "C_Q_MHz": {"r²SCAN": 4.68, "LAK": 4.47, "HSE06": 5.0}, "η": {"r²SCAN": 0.47, "LAK": 0.47, "HSE06": 0.47}}, {"nucleus": "⁷¹Ga of atom 46", "is": "the nearest metal to an H on metal", "neighbours": "O at 1.89, 1.90, 1.98 and 2.08 Å; H at 1.83 Å; nearest metal Zn at 2.87 Å", "from_the_defect_Å": 1.76, "in_the_perfect_film": "O at 1.85, 1.85, 1.96, 1.99 and 2.07 Å; nearest metal Zn at 2.88 Å", "moved_from_there_Å": 0.16, "in_the_perfect_film_in_r²SCAN": {"C_Q_MHz": -15.7, "η": 0.17}, "C_Q_MHz": {"r²SCAN": -12.5, "LAK": -12.3, "HSE06": -13.2}, "η": {"r²SCAN": 0.71, "LAK": 0.75, "HSE06": 0.74}}, {"nucleus": "¹¹⁵In of atom 1", "is": "a metal with a share of the trapped electrons", "neighbours": "O at 2.11, 2.19 and 2.33 Å; nearest metal Ga at 2.99 Å", "from_the_defect_Å": 2.05, "in_the_perfect_film": "O at 2.06, 2.09, 2.13, 2.19, 2.39 and 2.43 Å; nearest metal Ga at 2.99 Å", "moved_from_there_Å": 0.14, "s_electrons_gained_in_r²SCAN": 0.29, "in_the_perfect_film_in_r²SCAN": {"C_Q_MHz": -271, "η": 0.48}, "C_Q_MHz": {"r²SCAN": -337, "LAK": -355, "HSE06": -363}, "η": {"r²SCAN": 0.47, "LAK": 0.45, "HSE06": 0.44}}], "other_atoms_within_4_Å": {"columns": "the atom (and its neighbours), its distance from the defect in Å, C_Q in MHz in the perfect film in r²SCAN, the same here in r²SCAN, LAK and HSE06, and η here in r²SCAN", "rows": ["In 4 (4 O and 1 H, was 5 O) 1.76 -214 241 238 252 0.45", "O 108 (InGa3, was Ga3) 2.45 4.59 3.63 3.45 3.67 0.49", "O 123 (InGa2) 2.45 5.91 5.67 5.29 5.93 0.48", "O 158 (Ga2Zn) 2.47 5.68 5.56 5.19 5.76 0.65", "O 122 (Ga2Zn, was InGa2Zn) 2.58 -3.00 5.64 5.35 5.94 0.63", "O 113 (Ga2Zn) 2.88 -4.42 -4.38 -4.16 -4.52 0.58", "Ga 24 (4 O) 2.93 19.9 14.3 14.3 14.6 0.82", "O 95 (InGaZn) 2.95 4.35 4.62 4.30 4.81 0.60", "O 153 (InZn3) 2.99 -3.15 -2.55 -2.34 -2.74 0.22", "O 77 (GaZn2) 3.01 4.42 4.52 4.18 4.70 0.21", "O 125 (InGa2) 3.03 5.61 5.56 5.23 5.72 0.63", "Ga 12 (4 O) 3.03 13.5 12.6 12.5 13.0 0.79", "O 98 (Ga2Zn) 3.13 4.69 4.82 4.52 4.99 0.38", "Ga 38 (4 O) 3.17 -15.0 25.7 25.7 26.6 0.23", "Zn 65 (4 O) 3.23 21.9 23.7 24.2 24.0 0.69", "Ga 16 (4 O) 3.29 19.4 22.5 22.4 23.4 0.39", "O 148 (InGa2) 3.37 5.28 4.41 4.13 4.58 0.60", "O 116 (Ga2Zn2) 3.55 -2.10 -2.10 -1.95 -2.25 0.45", "Ga 44 (4 O) 3.72 13.8 -14.1 -14.1 -14.7 0.67", "Zn 54 (4 O) 3.77 22.6 21.1 21.5 21.4 0.47", "O 111 (Ga2Zn) 3.81 5.35 5.29 4.91 5.52 0.56", "Zn 66 (5 O) 3.87 -15.3 -15.3 -15.8 -15.6 0.26", "Ga 25 (4 O) 3.88 19.3 18.5 18.3 18.9 0.94"]}, "run_times": ["r²SCAN ground state, with core levels and field gradients, in VASP, 2 runs (168 atoms): 805 to 820 s each on 16 vCPUs (AMD EPYC, Intel Xeon).", "LAK ground state, with core levels and field gradients, in VASP (168 atoms): 682 s on 16 vCPUs (Intel Xeon).", "HSE06 ground state, with core levels and field gradients, in VASP (168 atoms): 2,872 s on 16 vCPUs (Intel Xeon)."]}